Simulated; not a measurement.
{"formula": "ZnGa2Te3Se", "space_group": "P1", "property": "Pockels effect", "method": {"name": "r²SCAN perturbation theory for χ⁽²⁾, the Raman tensors and the Born charges, and r²SCAN+rVV10 finite displacements for the vibrations at Γ, in a clamped cell at 0 K and at low optical frequency", "program": "The DFT code, with our own scripts for combining those by Veithen, Gonze and Ghosez's formula", "known_error": "In our tests on three crystals whose gaps in r²SCAN are under 1.5 eV, CdSe's r was 0.9 times the measured one, GaAs's 1.4 times, and CuCl's had the wrong sign."}, "notes": ["r is in Voigt's notation, with x along a, y along b and z normal to both. Symmetry gives the entries that aren't listed, and all change sign in the inverted crystal.", "Each largest value is over all polarisations of the light and directions of the field. The field's sense, which isn't given, is the one that makes r positive, and its parts' signs follow that.", "A field E changes the refractive index n by −n³rE/2.", "The electrons' and the ions' parts are given for the six largest entries only.", "The values leave out spin–orbit coupling.", "The remaining notes are on the crystal's structure and ground state.", "The gap in r²SCAN+rVV10 is typically 20 to 30% too narrow, by our tests.", "With spin–orbit coupling a gap in r²SCAN+rVV10 is usually too narrow, so it needn't be nearer the real one than the gap without."], "structure": {"cell": {"a": 5.868, "b": 5.879, "c": 7.085, "alpha": 114.37, "beta": 113.48, "gamma": 90.86}, "sites": [["Zn", "1a", 0, 0, 0], ["Ga", "1a", 0.5206, 0.5226, 0.0012], ["Ga", "1a", 0.7549, 0.2819, 0.5158], ["Te", "1a", 0.1411, 0.121, 0.735], ["Te", "1a", 0.3788, 0.88, 0.2753], ["Te", "1a", 0.9136, 0.4189, 0.2733], ["Se", "1a", 0.6231, 0.6417, 0.7478]], "relaxed_in": "r²SCAN+rVV10", "starting_structure": "a calculated one from the Open Quantum Materials Database"}, "values": {"largest_r_pm_per_V": 6.42, "largest_n3r_pm_per_V": 164, "largest_n3r_over_the_permittivity_along_the_field_pm_per_V": 14.4, "of_the_largest_r": {"light_polarised": "at θ = 55° from z and φ = 51° from x", "field": "at θ = 48° from z and φ = 50° from x", "electrons_part_pm_per_V": 6.01, "ions_part_pm_per_V": 0.41, "clamped_permittivity_along_the_field": 11.4, "vibrations_that_give_most": [{"frequency_cm-1": 103, "part_pm_per_V": 0.8, "kinetic_energy": "72% on Te and 22% on Ga"}, {"frequency_cm-1": 190, "part_pm_per_V": -0.47, "kinetic_energy": "59% on Ga and 34% on Te"}, {"frequency_cm-1": 118, "part_pm_per_V": -0.29, "kinetic_energy": "47% on Te and 46% on Se"}]}, "r_pm_per_V": {"r41": 4.61, "r63": 4.59, "r52": 4.54, "r23": 1.19, "r42": 0.85, "r51": -0.83, "r43": 0.69, "r31": 0.59, "r11": 0.56, "r22": 0.51, "r53": 0.49, "r32": 0.42, "r61": -0.35, "r12": -0.33, "r13": -0.28, "r62": 0.2, "r33": 0.2, "r21": 0.16}, "electrons_parts_pm_per_V": {"r41": 4.4, "r63": 4.47, "r52": 4.36, "r23": 0.87, "r42": 0.92, "r51": -0.29}, "ions_parts_pm_per_V": {"r41": 0.21, "r63": 0.12, "r52": 0.18, "r23": 0.32, "r42": -0.06, "r51": -0.54}, "refractive_indices_for_light_polarised": {"at θ = 59° from z and φ = −49° from x": 2.869, "at θ = 80° from z and φ = 47° from x": 2.942, "at θ = 33° from z and φ = 152° from x": 2.98}}, "ground_state": {"method": "r²SCAN+rVV10", "program": "dft", "energy_above_hull_meV_per_atom": 12, "magnetic_order": "none"}, "notes_on_the_results": {"notes": ["The electrons' response keeps r²SCAN's own gap, which is about 1.4 eV on its k-mesh, though a mesh can miss the band edges. The cell is clamped, as above its acoustic resonances, so the part that a piezoelectric strain adds is left out.", "The product n³r is largest for about the same light and field as r.", "The ratio of n³r to the clamped permittivity along the field is largest for about the same light and field as r."]}, "run_times": {"this_property": ["r²SCAN DFPT Raman tensors and χ⁽²⁾ with their ground state (7 atoms, 4×4×4 k-mesh, 448-point k-mesh for the density and further k-points of its own for the field's response): 18 min on 16 vCPUs (AMD EPYC).", "r²SCAN+rVV10 finite-difference Γ-point phonons with their ground state (7 atoms, 96 k-points): 2.2 min on 16 vCPUs (AMD EPYC).", "r²SCAN DFPT permittivity and Born charges with their ground state (7 atoms, 96 k-points, 294-point k-mesh for the density and further k-points of its own for the field's response): 98 s on 16 vCPUs (AMD EPYC).", "Together these used 5.8 vCPU-hours."]}}